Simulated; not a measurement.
{"formula": "Ba3Ga2SnGe", "space_group": "Imm2", "property": "relaxed structure and formation energy", "method": {"name": "r²SCAN", "program": "dft", "known_error": "On alloys and other crystals with few anions or none in our tests, it missed measured formation enthalpies by 0.05 eV per atom and volumes by 1.5% on average. Its competing phases and elements may have used one too. Put on one zero, their energies agreed within 0.13 meV per atom in nine of ten, but about one magnetic run in fifty ended in another state."}, "notes": ["A learned potential took the relaxation's first steps, and DFT finished it. No distortion of lower symmetry was looked for, except any that an order of spins or orbitals brings, so the crystal may be unstable against one.", "The values with spin–orbit coupling rest on a further run, with no atom moved. All the others leave it out.", "The hull is built from a list of measured and predicted phases of these elements, in the same method. Most of those were relaxed by a learned potential and then loosely by DFT, which in a few left the potential's cell as it was.", "The states at the Fermi level are averaged over about 0.1 eV.", "A label such as Ba1 counts that element's sites, in the structure's order.", "Our list of phases has no other structure of this formula, so none was compared.", "r²SCAN puts grey tin, the reference for Sn, about 0.1 eV per atom too far below white tin, the metal (against the real difference in Mehl et al., arXiv:2010.07168). So a metal's formation energy can be about 0.1 eV too high for each Sn atom, as our fit to measured intermetallics also finds, with a wide scatter. That changes its energy above the hull only where elemental Sn is a competing phase."], "structure": {"cell": {"a": 4.464, "b": 5.16, "c": 20.165}, "sites": [["Ba", "2a", 0, 0, 0], ["Ba", "2a", 0, 0, 0.3633], ["Ba", "2b", 0, 0.5, 0.6758], ["Ga", "2b", 0, 0.5, 0.1144], ["Ga", "2b", 0, 0.5, 0.236], ["Sn", "2a", 0, 0, 0.8127], ["Ge", "2a", 0, 0, 0.5446]], "relaxed_in": "r²SCAN", "before_relaxation": {"source": "a calculated one from the Open Quantum Materials Database", "space_group": "Imm2", "cell": {"a": 4.5, "b": 5.162, "c": 20.365}, "sites": [["Ba", "2a", 0, 0, 0], ["Ba", "2a", 0, 0, 0.3634], ["Ba", "2b", 0, 0.5, 0.6765], ["Ga", "2b", 0, 0.5, 0.1144], ["Ga", "2b", 0, 0.5, 0.2368], ["Sn", "2a", 0, 0, 0.8148], ["Ge", "2a", 0, 0, 0.5449]]}}, "values": {"formation_energy_eV_per_atom": -0.7, "energy_above_hull_meV_per_atom": 9, "cohesive_energy_eV_per_atom": 3.4, "band_gap_eV": 0.0, "states_at_fermi_level_per_eV_per_atom": 0.32, "unenhanced_sommerfeld_coefficient_mJ_per_K2_per_mol_of_atoms": 0.76, "density_g_per_cm3": 5.31, "volume_Å3_per_atom": 33.17, "magnetic_order": "none", "formation_energy_with_spin_orbit_eV_per_atom": -0.702, "band_gap_with_spin_orbit_eV": 0.0, "states_at_fermi_level_with_spin_orbit_per_eV_per_atom": 0.32, "dimensions_of_bonding": 3, "is_polar": true, "nearest_neighbours_Å": {"Ga–Ga": 2.45, "Ga–Ge": 2.64, "Ga–Sn": 2.72, "Ba–Ga": 3.46, "Ba–Sn": 3.56}, "neighbours": {"Ba1": "2 Ga at 3.46 Å, 4 Ge at 3.53 Å, 1 Sn at 3.78 Å and 8 Ba (2 at 4.19, 4 at 4.39 and 2 at 4.46 Å)", "Ba2": "4 Sn at 3.56 Å, 2 Ga at 3.64 Å, 1 Ge at 3.66 Å and 8 Ba (6 at 4.39 and 2 at 4.46 Å)", "Ba3": "8 Ga (4 at 3.62 and 4 at 3.63 Å), 2 Ge at 3.70 Å, 2 Sn at 3.78 Å and 6 Ba (2 at 4.19, 2 at 4.39 and 2 at 4.46 Å)", "Ga1": "1 Ga at 2.45 Å, 2 Ge at 2.64 Å and 6 Ba (2 at 3.46 and 4 at 3.63 Å)", "Ga2": "1 Ga at 2.45 Å, 2 Sn at 2.72 Å and 6 Ba (4 at 3.62 and 2 at 3.64 Å)", "Sn": "2 Ga at 2.72 Å (111° apart) and 7 Ba (4 at 3.56 and 3 at 3.78 Å)", "Ge": "2 Ga at 2.64 Å (115° apart) and 7 Ba (4 at 3.53, 1 at 3.66 and 2 at 3.70 Å)"}, "lowest_mixture_of_other_formulas": [{"formula": "Ba3Ga2Ge2", "space_group": "Immm", "share_of_atoms": 0.5, "formation_energy_eV_per_atom": -0.68, "structure_is_by_analogy": true}, {"formula": "Ba3Ga2Sn2", "space_group": "Immm", "share_of_atoms": 0.5, "formation_energy_eV_per_atom": -0.739, "structure_is_by_analogy": true}], "energy_above_that_mixture_meV_per_atom": 9}, "notes_on_the_results": {"notes": ["The formation energy is relative to bcc Ba, α-Ga, grey Sn and diamond Ge.", "No moments survive from a start with parallel spins."]}, "run_times": {"relaxation_and_ground_state": ["The learned potential PET-MAD, first guess at the structure, which DFT may not use (7 atoms): 25 s on 4 vCPUs (AMD EPYC).", "r²SCAN single point, 4 runs (7 atoms): from 17 s (200 k-points, light settings) to 26 s (384 k-points) on 4 vCPUs (AMD EPYC), summing to 82 s.", "r²SCAN relaxation (7 atoms, 160 k-points, 5 steps): 15 s on 16 vCPUs (AMD EPYC).", "r²SCAN single point with band energies (7 atoms, 240 k-points, bands at 220 k-points): 19 s on 16 vCPUs (AMD EPYC).", "r²SCAN single point with density of states (7 atoms, 144 k-points, 1,152-point k-mesh for the density of states): 14 s on 16 vCPUs (AMD EPYC).", "r²SCAN+SOC single point with density of states (7 atoms, 144 k-points, 1,152-point k-mesh for the density of states): 59 s on 16 vCPUs (AMD EPYC).", "Together these used 36 vCPU-minutes."]}}